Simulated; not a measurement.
{"formula": "C26H28Cl2N4O2RuS2", "space_group": "C2", "property": "electric field gradients and quadrupole couplings", "method": {"name": "r²SCAN+rVV10", "program": "dft", "known_error": "In our tests on 74 crystals, 83 quadrupole couplings of various elements lay typically 10% from the measured ones, and within 25% four times in five, though small ones can be far off."}, "notes": ["The gradients are for atoms at rest. Vzz is the tensor's principal value of largest size. A coupling is the size of eQVzz/h, for the isotope's tabulated quadrupole moment Q (Stone, IAEA, INDC(NDS)-0833, 2021). A site's number counts its element's sites in the structure's order.", "Our tests had no ²H, and no ¹⁴N in a molecule. Where water or a CH₃, NH₃ or NH₄ group turns, a measured coupling is an average, and can be far smaller.", "The remaining notes are on the crystal's structure and ground state.", "In a crystal of molecules, the gap in r²SCAN+rVV10 was typically 35 to 45% narrower than by G₀W₀ in our tests."], "caution": "Some of these results are doubtful; see the notes after them.", "values": {"sites": {"N1": {"Vzz_1e21_V_per_m2": 4.06, "asymmetry": 0.56, "isotope": "14N", "quadrupole_coupling_size_MHz": 2.0, "highest_NQR_line_MHz": 1.78}, "N2": {"Vzz_1e21_V_per_m2": 3.09, "asymmetry": 0.68, "isotope": "14N", "quadrupole_coupling_size_MHz": 1.53, "highest_NQR_line_MHz": 1.4}, "H1": {"Vzz_1e21_V_per_m2": 2.9, "asymmetry": 0.08, "isotope": "2H", "quadrupole_coupling_size_MHz": 0.2, "highest_NQR_line_MHz": 0.154}, "H2": {"Vzz_1e21_V_per_m2": 2.84, "asymmetry": 0.03, "isotope": "2H", "quadrupole_coupling_size_MHz": 0.196, "highest_NQR_line_MHz": 0.149}, "H3": {"Vzz_1e21_V_per_m2": 2.73, "asymmetry": 0.07, "isotope": "2H", "quadrupole_coupling_size_MHz": 0.189, "highest_NQR_line_MHz": 0.145}, "H4": {"Vzz_1e21_V_per_m2": 2.82, "asymmetry": 0.05, "isotope": "2H", "quadrupole_coupling_size_MHz": 0.195, "highest_NQR_line_MHz": 0.149}, "H5": {"Vzz_1e21_V_per_m2": 2.69, "asymmetry": 0.03, "isotope": "2H", "quadrupole_coupling_size_MHz": 0.186, "highest_NQR_line_MHz": 0.141}, "H6": {"Vzz_1e21_V_per_m2": 2.87, "asymmetry": 0.07, "isotope": "2H", "quadrupole_coupling_size_MHz": 0.199, "highest_NQR_line_MHz": 0.152}, "H7": {"Vzz_1e21_V_per_m2": 2.76, "asymmetry": 0.03, "isotope": "2H", "quadrupole_coupling_size_MHz": 0.19, "highest_NQR_line_MHz": 0.144}, "H8": {"Vzz_1e21_V_per_m2": 2.74, "asymmetry": 0.06, "isotope": "2H", "quadrupole_coupling_size_MHz": 0.189, "highest_NQR_line_MHz": 0.145}, "H9": {"Vzz_1e21_V_per_m2": 2.76, "asymmetry": 0.03, "isotope": "2H", "quadrupole_coupling_size_MHz": 0.19, "highest_NQR_line_MHz": 0.144}, "H10": {"Vzz_1e21_V_per_m2": 2.75, "asymmetry": 0.02, "isotope": "2H", "quadrupole_coupling_size_MHz": 0.19, "highest_NQR_line_MHz": 0.144}, "H11": {"Vzz_1e21_V_per_m2": 3.05, "asymmetry": 0.07, "isotope": "2H", "quadrupole_coupling_size_MHz": 0.211, "highest_NQR_line_MHz": 0.162}, "H12": {"Vzz_1e21_V_per_m2": 2.94, "asymmetry": 0.06, "isotope": "2H", "quadrupole_coupling_size_MHz": 0.203, "highest_NQR_line_MHz": 0.155}, "H13": {"Vzz_1e21_V_per_m2": 2.87, "asymmetry": 0.07, "isotope": "2H", "quadrupole_coupling_size_MHz": 0.198, "highest_NQR_line_MHz": 0.152}, "H14": {"Vzz_1e21_V_per_m2": 2.95, "asymmetry": 0.06, "isotope": "2H", "quadrupole_coupling_size_MHz": 0.204, "highest_NQR_line_MHz": 0.156}, "Ru": {"Vzz_1e21_V_per_m2": -6.12, "asymmetry": 0.19, "isotope": "101Ru", "quadrupole_coupling_size_MHz": 68.1, "highest_NQR_line_MHz": 20.3}, "C1": {"Vzz_1e21_V_per_m2": 2.24, "asymmetry": 0.23}, "C2": {"Vzz_1e21_V_per_m2": -2.56, "asymmetry": 0.48}, "C3": {"Vzz_1e21_V_per_m2": 2.7, "asymmetry": 0.25}, "C4": {"Vzz_1e21_V_per_m2": 2.19, "asymmetry": 0.12}, "C5": {"Vzz_1e21_V_per_m2": 2.63, "asymmetry": 0.09}, "C6": {"Vzz_1e21_V_per_m2": 2.11, "asymmetry": 0.13}, "C7": {"Vzz_1e21_V_per_m2": 3.21, "asymmetry": 0.69}, "C8": {"Vzz_1e21_V_per_m2": -3.47, "asymmetry": 0.97}, "C9": {"Vzz_1e21_V_per_m2": 2.46, "asymmetry": 0.23}, "C10": {"Vzz_1e21_V_per_m2": -1.51, "asymmetry": 0.62}, "C11": {"Vzz_1e21_V_per_m2": -2.16, "asymmetry": 0.64}, "C12": {"Vzz_1e21_V_per_m2": 1.51, "asymmetry": 0.19}, "C13": {"Vzz_1e21_V_per_m2": 2.02, "asymmetry": 0.29}, "O": {"Vzz_1e21_V_per_m2": 15.3, "asymmetry": 0.17, "isotope": "17O", "quadrupole_coupling_size_MHz": 9.44, "highest_NQR_line_MHz": 2.82}, "S": {"Vzz_1e21_V_per_m2": -11.9, "asymmetry": 0.37, "isotope": "33S", "quadrupole_coupling_size_MHz": 20.0, "highest_NQR_line_MHz": 10.2}, "Cl": {"Vzz_1e21_V_per_m2": 33.9, "asymmetry": 0.1, "Vzz_axis": "towards a neighbouring C", "isotope": "35Cl", "quadrupole_coupling_size_MHz": 67.0, "highest_NQR_line_MHz": 33.6}}}, "structure": {"cell": {"a": 15.641, "b": 10.202, "c": 8.16, "beta": 94.87}, "sites": [["N", "4c", 0.0313, 0, 0.1653], ["N", "4c", 0.1323, 0.1458, 0.9949], ["H", "4c", 0.0347, 0.7369, 0.1844], ["H", "4c", 0.0508, 0.1618, 0.4154], ["H", "4c", 0.061, 0.5993, 0.6617], ["H", "4c", 0.0692, 0.4895, 0.0399], ["H", "4c", 0.0896, 0.3232, 0.4671], ["H", "4c", 0.1049, 0.0804, 0.6945], ["H", "4c", 0.1013, 0.5046, 0.2558], ["H", "4c", 0.1374, 0.8879, 0.253], ["H", "4c", 0.1465, 0.2176, 0.3355], ["H", "4c", 0.1567, 0.3957, 0.1277], ["H", "4c", 0.1617, 0.6989, 0.029], ["H", "4c", 0.1825, 0.2916, 0.849], ["H", "4c", 0.2011, 0.9428, 0.5401], ["H", "4c", 0.194, 0.4966, 0.8305], ["Ru", "2a", 0, 0.1607, 0], ["C", "4c", 0.016, 0.7825, 0.7528], ["C", "4c", 0.0261, 0.919, 0.7591], ["C", "4c", 0.0696, 0.7048, 0.667], ["C", "4c", 0.0841, 0.2472, 0.3726], ["C", "4c", 0.0948, 0.9755, 0.6855], ["C", "4c", 0.095, 0.4386, 0.1504], ["C", "4c", 0.1136, 0.9698, 0.1769], ["C", "4c", 0.1346, 0.7646, 0.5887], ["C", "4c", 0.149, 0.8987, 0.5999], ["C", "4c", 0.1696, 0.0483, 0.0953], ["C", "4c", 0.1964, 0.212, 0.934], ["C", "4c", 0.2237, 0.661, 0.0037], ["C", "4c", 0.2403, 0.5569, 0.9013], ["O", "4c", 0.0535, 0.379, 0.7419], ["S", "4c", 0.0218, 0.3114, 0.1966], ["Cl", "4c", 0.1983, 0.6706, 0.4685]], "relaxed_in": "r²SCAN+rVV10", "starting_structure": "a measured one from the Crystallography Open Database"}, "ground_state": {"method": "r²SCAN+rVV10", "program": "dft", "energy_above_hull_meV_per_atom": 263, "magnetic_order": "none"}, "notes_on_the_results": {"notes": ["Among the atoms of Cl, Vzz lies along 2 different directions.", "By Löwdin's projections, Cl's p orbital along the axis of Vzz holds 1.29 electrons, and the two across it 1.94 each on average. These counts move charge from anions to cations, so they compare only between sites with like neighbours, and to about 0.03 electron. In our tests such counts followed large changes of a gradient, but not always those of about 10%.", "Where the asymmetry is near 1, Vzz's sign and axis say little.", "The remaining notes are on the crystal's structure and ground state.", "Its volume ends 5% smaller than in the measured structure from which it began. The calculation leaves out thermal and zero-point expansion."]}, "run_times": {"this_property": ["r²SCAN+rVV10 single point with electric field gradients (65 atoms, 72 k-points): 20 s on 16 vCPUs (AMD EPYC).", "r²SCAN+rVV10 single point (65 atoms, 72 k-points): 32 s on 16 vCPUs (AMD EPYC).", "Together these used 14 vCPU-minutes."]}}